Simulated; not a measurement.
{"formula": "PdPtZn2", "space_group": "P4/mmm", "property": "relaxed structure and formation energy", "method": {"name": "r²SCAN", "program": "our DFT code", "known_error": "On alloys and other crystals with few anions or none in our tests, it missed measured formation enthalpies by 0.05 eV per atom and volumes by 1.5% on average. Its competing phases and elements may have used one too. Put on one zero, their energies agreed within 0.13 meV per atom in nine of ten, but about one magnetic run in fifty ended in another state."}, "notes": ["A learned potential took the relaxation's first steps, and DFT finished it. No distortion of lower symmetry was looked for, except any that an order of spins or orbitals brings, so the crystal may be unstable against one.", "The values with spin–orbit coupling rest on a further run, with no atom moved. All the others leave it out. In our tests on six compounds, our DFT code and VASP differed by 0.01 eV per atom on average in the coupling's effect on the formation energy.", "The hull is built from a list of measured and predicted phases of these elements, in the same method. Most of those were relaxed by a learned potential and then loosely by DFT, which in a few left the potential's cell as it was.", "In our tests the cohesive energies of 22 transition metals missed by 0.4 eV per atom on average, and a compound carries its elements' errors in proportion.", "The states at the Fermi level are averaged over about 0.1 eV.", "The formation energy is relative to fcc Pd (ferromagnetic in r²SCAN, unlike the real metal; the moments lower that metal by about 10 meV per Pd atom), fcc Pt and hcp Zn."], "caution": "Some of these results are doubtful; see the notes after them.", "structure": {"cell": {"a": 4.059, "c": 3.406}, "sites": [["Pd", "1a", 0, 0, 0], ["Pt", "1c", 0.5, 0.5, 0], ["Zn", "2e", 0, 0.5, 0.5]], "relaxed_in": "r²SCAN", "before_relaxation": {"source": "a calculated one from the Alexandria database", "space_group": "P4/mmm", "cell": {"a": 4.108, "c": 3.436}, "sites": [["Pd", "1a", 0, 0, 0], ["Pt", "1c", 0.5, 0.5, 0], ["Zn", "2e", 0, 0.5, 0.5]]}}, "values": {"formation_energy_eV_per_atom": -0.619, "energy_above_hull_meV_per_atom": 7, "cohesive_energy_eV_per_atom": 3.8, "band_gap_eV": 0.0, "states_at_fermi_level_per_eV_per_atom": 0.21, "unenhanced_sommerfeld_coefficient_mJ_per_K2_per_mol_of_atoms": 0.49, "density_g_per_cm3": 12.79, "volume_Å3_per_atom": 14.03, "magnetic_order": "none", "formation_energy_with_spin_orbit_eV_per_atom": -0.6, "band_gap_with_spin_orbit_eV": 0.0, "states_at_fermi_level_with_spin_orbit_per_eV_per_atom": 0.21, "dimensions_of_bonding": 3, "is_polar": false, "nearest_neighbours_Å": {"Pd–Zn": 2.65, "Pt–Zn": 2.65}, "neighbours": {"Pd": "8 Zn at 2.65 Å and 4 Pt at 2.87 Å [cuboctahedron]", "Pt": "8 Zn at 2.65 Å and 4 Pd at 2.87 Å [cuboctahedron]", "Zn": "4 Pd at 2.65 Å, 4 Pt at 2.65 Å and 4 Zn at 2.87 Å [cuboctahedron]"}, "shortest_distances_of_other_pairs_Å": {"Pd–Pd": 3.41, "Pt–Pt": 3.41}, "lowest_mixture_of_other_formulas": [{"formula": "PdPt3Zn4", "space_group": "I4/mmm", "share_of_atoms": 0.545, "formation_energy_eV_per_atom": -0.628, "structure_is_by_analogy": true}, {"formula": "Pd4PtZn5", "space_group": "P4/mmm", "share_of_atoms": 0.455, "formation_energy_eV_per_atom": -0.605, "structure_is_from": "Alexandria"}], "energy_above_that_mixture_meV_per_atom": -2}, "notes_on_the_results": {"notes": ["The crystal lies 7 meV per atom above another structure of this formula, one from our own calculations in space group I4/mmm. That structure has a formation energy of −0.626 eV per atom and 14.0 Å³ per atom, and is listed with 4 atoms in its primitive cell. On its own mesh of k-points, that structure's gap is zero in r²SCAN.", "The relaxed crystal is itself among the listed phases, one from Alexandria.", "No lower state came from starting with parallel spins."]}, "run_times": {"relaxation_and_ground_state": ["The learned potential PET-MAD, first guess at the structure, which DFT may not use (4 atoms): 9 s on 4 vCPUs (Intel Xeon).", "Our DFT code, r²SCAN single point, 4 runs (4 atoms): from 3 s (504 k-points, light settings) to 8 s (160 k-points, spin-polarised) on 4 vCPUs (AMD EPYC), summing to 25 s.", "Our DFT code, r²SCAN relaxation (4 atoms, 686 k-points, 4 steps): 6 s on 4 vCPUs (AMD EPYC).", "Our DFT code, r²SCAN relaxation (4 atoms, 3,584 k-points, 6 steps): 12 s on 16 vCPUs (AMD EPYC).", "Our DFT code, r²SCAN single point with band energies (4 atoms, 768 k-points, bands at 354 k-points): 6 s on 4 vCPUs (AMD EPYC).", "Our DFT code, r²SCAN single point with density of states (4 atoms, 2,662 k-points): 15 s on 4 vCPUs (AMD EPYC).", "Our DFT code, r²SCAN+SOC single point with density of states (4 atoms, 2,662 k-points): 17 s on 16 vCPUs (AMD EPYC).", "Together these used 12 vCPU-minutes."]}}